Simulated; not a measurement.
{"formula": "MnAu5Bi", "space_group": "P4/mmm", "property": "magnetic moments under pressure", "method": {"name": "r²SCAN, from cells of slightly less and more volume with the shape and atoms relaxed, at 0 K", "program": "dft", "known_error": "In our tests of r²SCAN on three strongly magnetic metals, the net moment's fall with pressure was within 12% of the measured one in two of them, but three times too small in YFe₂, and in 29 crystals whose d ln m/d ln V was 1 or more, another meta-GGA found no magnetic order in half, and typically differed by a factor of two in the rest."}, "notes": ["The values leave out spin–orbit coupling.", "The remaining notes are on the crystal's structure and ground state.", "r²SCAN can give a metal moments that are too large, or that the real one lacks, and can choose the wrong order."], "structure": {"cell": {"a": 4.025, "c": 8.711}, "sites": [["Mn", "1a", 0, 0, 0], ["Au", "1c", 0.5, 0.5, 0], ["Au", "4i", 0, 0.5, 0.2378], ["Bi", "1d", 0.5, 0.5, 0.5]], "relaxed_in": "r²SCAN", "starting_structure": "a calculated one from the Alexandria database"}, "values": {"log_moment_slope_with_log_volume": 0.22, "hydrostatic_bulk_modulus_GPa": 106}, "ground_state": {"method": "r²SCAN", "program": "dft", "energy_above_hull_meV_per_atom": 77, "magnetic_order": "antiferromagnetic"}, "notes_on_the_results": {"notes": ["With 2% less and more volume (steps of 0.02 in ln V), and the shape and atoms relaxed, in the same magnetic order, the pressure changes by +2.24 and −1.99 GPa, which is a bulk modulus of 106 GPa. Each 1% of volume changes a by 0.39% and c by 0.23%.", "The integral of the spin density's size, which is 0.70 μB per atom, changes by −0.45% when squeezed and by +0.43% when stretched, so d ln m/d ln V is 0.22."]}, "run_times": {"this_property": ["r²SCAN relaxation in a fixed cell, 8 runs (14 atoms, 288 k-points, spin-polarised): from 32 s (1 step) to 72 s (3 steps) on 16 vCPUs (Intel Xeon), summing to 6.7 min."]}}